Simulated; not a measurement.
{"series": "H going under Ir(111)", "what_changes": "the coverage", "about": "These values are gathered from the members' own records, and the series may have further members that aren't given here. A pair of members is compared in the methods that have both. The methods disagree on it if two put it in opposite orders, each by more than any stated margin, and it's otherwise too close to tell if one is within that margin. Signs are counted likewise. A percentage is null where the mean size is within the margin. Agreement between methods doesn't show that they're right.", "quantities": [{"quantity": "the shallow state's energy over that on the face, in eV", "methods_and_checks": ["Plane-wave PAW DFT in VASP 6.6.1, with its usual datasets at 450 eV. rev-vdW-DF2 made the structures, from the proposals of the learned potential PET-MAD. RPBE, BEEF-vdW and r²SCAN+rVV10 are single points on those, with all lengths scaled to each one's own lattice. The face is an ideal one, in a small cell with no other defect, and energies are electronic unless they say otherwise. The shallow zone is the first 2 to 3 Å under the face, and the deep one the next as many. The values are for one atom going under, while any others stay on the face. Our check against measurements, mostly quoted ones, had only lone atoms in pure metals, with no halogen and only two on a lattice site. It added the interstitials' zero-point energies. For the deepest H's energy against the enthalpy of solution in the bulk, in 14 cases (H), rev-vdW-DF2 was off by a mean 0.11 eV (24% of their mean size), and by 21% in the changes between them, which met our mark. The first figure is 42% in RPBE, 52% in BEEF-vdW and 23% in r²SCAN+rVV10. For the face's state against the deepest, beside the enthalpy of segregation, in 15 cases (C, S, Si and H), rev-vdW-DF2 was off by a mean 0.29 eV (23% of their mean size), and by 56% in the changes between them, which missed our mark. The first figure is 25% in RPBE, 25% in BEEF-vdW and 30% in r²SCAN+rVV10. Those on a lattice site were off by 0.70 eV (50%) and 0.75 eV (79%), against measurements that we had marked beforehand as weak. For the barriers against measured ones, most of which are of diffusion in the bulk and were set beside the inner hop's, in 15 cases (C, H, N and O), rev-vdW-DF2 was off by a mean 0.24 eV (18% of their mean size), and by 34% in the changes between them, which missed our mark. The first figure is 17% in RPBE, 19% in BEEF-vdW and 19% in r²SCAN+rVV10."], "members": [{"member": "1.7 on each nm²", "rev-vdW-DF2": 1.65, "RPBE": 1.58, "BEEF-vdW": 1.59, "r²SCAN+rVV10": 1.71}, {"member": "10.3 on each nm²", "note": "The shallow state isn't the lowest that was found. A structure with a further guest on another site lies 0.25 eV lower, in rev-vdW-DF2 on the structures' mesh, and such structures weren't sought for themselves. The top before the shallow state isn't on PET-MAD's lowest route, which gave none in DFT, so it may be too high. Its highest saddle lay under one of the two states.", "rev-vdW-DF2": 1.42, "RPBE": 1.35, "BEEF-vdW": 1.37, "r²SCAN+rVV10": 1.48}, {"member": "15.5 on each nm²", "note": "The top before the shallow state isn't on PET-MAD's lowest route, which gave none in DFT, so it may be too high. Its highest saddle lay under one of the two states. The top before the shallow state is mainly a motion of other atoms than the one that goes in, so its prefactors are rough.", "rev-vdW-DF2": 1.09, "RPBE": 0.99, "BEEF-vdW": 1.01, "r²SCAN+rVV10": 1.11}], "agreement": {"margin": 0.05, "all methods": {"on_each_member's_sign": {"agree": 3, "disagree": 0}, "on_each_pair's_order": {"agree": 3, "disagree": 0}}, "RPBE against rev-vdW-DF2": {"on_each_member's_sign": {"agree": 3, "disagree": 0}, "on_each_pair's_order": {"agree": 3, "disagree": 0}, "mean_difference": -0.08, "mean_absolute_difference_as_percent_of_the_mean_size": 5.8, "mean_absolute_difference_in_changes_between_members_as_percent_of_their_mean_size": 5.4}, "BEEF-vdW against rev-vdW-DF2": {"on_each_member's_sign": {"agree": 3, "disagree": 0}, "on_each_pair's_order": {"agree": 3, "disagree": 0}, "mean_difference": -0.0633, "mean_absolute_difference_as_percent_of_the_mean_size": 4.6, "mean_absolute_difference_in_changes_between_members_as_percent_of_their_mean_size": 5.4}, "r²SCAN+rVV10 against rev-vdW-DF2": {"on_each_member's_sign": {"agree": 3, "disagree": 0}, "on_each_pair's_order": {"agree": 3, "disagree": 0}, "mean_difference": 0.0467, "mean_absolute_difference_as_percent_of_the_mean_size": 3.4, "mean_absolute_difference_in_changes_between_members_as_percent_of_their_mean_size": 7.1}}}, {"quantity": "the deep state's energy over that on the face, in eV", "methods_and_checks": ["Plane-wave PAW DFT in VASP 6.6.1, with its usual datasets at 450 eV. rev-vdW-DF2 made the structures, from the proposals of the learned potential PET-MAD. RPBE, BEEF-vdW and r²SCAN+rVV10 are single points on those, with all lengths scaled to each one's own lattice. The face is an ideal one, in a small cell with no other defect, and energies are electronic unless they say otherwise. The shallow zone is the first 2 to 3 Å under the face, and the deep one the next as many. The values are for one atom going under, while any others stay on the face. Our check against measurements, mostly quoted ones, had only lone atoms in pure metals, with no halogen and only two on a lattice site. It added the interstitials' zero-point energies. For the deepest H's energy against the enthalpy of solution in the bulk, in 14 cases (H), rev-vdW-DF2 was off by a mean 0.11 eV (24% of their mean size), and by 21% in the changes between them, which met our mark. The first figure is 42% in RPBE, 52% in BEEF-vdW and 23% in r²SCAN+rVV10. For the face's state against the deepest, beside the enthalpy of segregation, in 15 cases (C, S, Si and H), rev-vdW-DF2 was off by a mean 0.29 eV (23% of their mean size), and by 56% in the changes between them, which missed our mark. The first figure is 25% in RPBE, 25% in BEEF-vdW and 30% in r²SCAN+rVV10. Those on a lattice site were off by 0.70 eV (50%) and 0.75 eV (79%), against measurements that we had marked beforehand as weak. For the barriers against measured ones, most of which are of diffusion in the bulk and were set beside the inner hop's, in 15 cases (C, H, N and O), rev-vdW-DF2 was off by a mean 0.24 eV (18% of their mean size), and by 34% in the changes between them, which missed our mark. The first figure is 17% in RPBE, 19% in BEEF-vdW and 19% in r²SCAN+rVV10."], "members": [{"member": "1.7 on each nm²", "rev-vdW-DF2": 1.53, "RPBE": 1.47, "BEEF-vdW": 1.49, "r²SCAN+rVV10": 1.61}, {"member": "10.3 on each nm²", "note": "The shallow state isn't the lowest that was found. A structure with a further guest on another site lies 0.25 eV lower, in rev-vdW-DF2 on the structures' mesh, and such structures weren't sought for themselves. The top before the shallow state isn't on PET-MAD's lowest route, which gave none in DFT, so it may be too high. Its highest saddle lay under one of the two states.", "rev-vdW-DF2": 1.41, "RPBE": 1.36, "BEEF-vdW": 1.36, "r²SCAN+rVV10": 1.49}, {"member": "15.5 on each nm²", "note": "The top before the shallow state isn't on PET-MAD's lowest route, which gave none in DFT, so it may be too high. Its highest saddle lay under one of the two states. The top before the shallow state is mainly a motion of other atoms than the one that goes in, so its prefactors are rough.", "rev-vdW-DF2": 1.34, "RPBE": 1.25, "BEEF-vdW": 1.28, "r²SCAN+rVV10": 1.39}], "agreement": {"margin": 0.05, "all methods": {"on_each_member's_sign": {"agree": 3, "disagree": 0}, "on_each_pair's_order": {"agree": 3, "disagree": 0}}, "RPBE against rev-vdW-DF2": {"on_each_member's_sign": {"agree": 3, "disagree": 0}, "on_each_pair's_order": {"agree": 3, "disagree": 0}, "mean_difference": -0.0667, "mean_absolute_difference_as_percent_of_the_mean_size": 4.7, "mean_absolute_difference_in_changes_between_members_as_percent_of_their_mean_size": 21.1}, "BEEF-vdW against rev-vdW-DF2": {"on_each_member's_sign": {"agree": 3, "disagree": 0}, "on_each_pair's_order": {"agree": 3, "disagree": 0}, "mean_difference": -0.05, "mean_absolute_difference_as_percent_of_the_mean_size": 3.5, "mean_absolute_difference_in_changes_between_members_as_percent_of_their_mean_size": 10.5}, "r²SCAN+rVV10 against rev-vdW-DF2": {"on_each_member's_sign": {"agree": 3, "disagree": 0}, "on_each_pair's_order": {"agree": 3, "disagree": 0}, "mean_difference": 0.07, "mean_absolute_difference_as_percent_of_the_mean_size": 4.9, "mean_absolute_difference_in_changes_between_members_as_percent_of_their_mean_size": 15.8}}}, {"quantity": "the barrier from the face to the shallow state, in eV", "methods_and_checks": ["Plane-wave PAW DFT in VASP 6.6.1, with its usual datasets at 450 eV. rev-vdW-DF2 made the structures, from the proposals of the learned potential PET-MAD. RPBE, BEEF-vdW and r²SCAN+rVV10 are single points on those, with all lengths scaled to each one's own lattice. The face is an ideal one, in a small cell with no other defect, and energies are electronic unless they say otherwise. The shallow zone is the first 2 to 3 Å under the face, and the deep one the next as many. The values are for one atom going under, while any others stay on the face. Our check against measurements, mostly quoted ones, had only lone atoms in pure metals, with no halogen and only two on a lattice site. It added the interstitials' zero-point energies. For the deepest H's energy against the enthalpy of solution in the bulk, in 14 cases (H), rev-vdW-DF2 was off by a mean 0.11 eV (24% of their mean size), and by 21% in the changes between them, which met our mark. The first figure is 42% in RPBE, 52% in BEEF-vdW and 23% in r²SCAN+rVV10. For the face's state against the deepest, beside the enthalpy of segregation, in 15 cases (C, S, Si and H), rev-vdW-DF2 was off by a mean 0.29 eV (23% of their mean size), and by 56% in the changes between them, which missed our mark. The first figure is 25% in RPBE, 25% in BEEF-vdW and 30% in r²SCAN+rVV10. Those on a lattice site were off by 0.70 eV (50%) and 0.75 eV (79%), against measurements that we had marked beforehand as weak. For the barriers against measured ones, most of which are of diffusion in the bulk and were set beside the inner hop's, in 15 cases (C, H, N and O), rev-vdW-DF2 was off by a mean 0.24 eV (18% of their mean size), and by 34% in the changes between them, which missed our mark. The first figure is 17% in RPBE, 19% in BEEF-vdW and 19% in r²SCAN+rVV10."], "members": [{"member": "1.7 on each nm²", "rev-vdW-DF2": 1.69, "RPBE": 1.63, "BEEF-vdW": 1.63, "r²SCAN+rVV10": 1.77}, {"member": "10.3 on each nm²", "note": "The shallow state isn't the lowest that was found. A structure with a further guest on another site lies 0.25 eV lower, in rev-vdW-DF2 on the structures' mesh, and such structures weren't sought for themselves. The top before the shallow state isn't on PET-MAD's lowest route, which gave none in DFT, so it may be too high. Its highest saddle lay under one of the two states.", "rev-vdW-DF2": 1.46, "RPBE": 1.39, "BEEF-vdW": 1.4, "r²SCAN+rVV10": 1.52}, {"member": "15.5 on each nm²", "note": "The top before the shallow state isn't on PET-MAD's lowest route, which gave none in DFT, so it may be too high. Its highest saddle lay under one of the two states. The top before the shallow state is mainly a motion of other atoms than the one that goes in, so its prefactors are rough.", "rev-vdW-DF2": 1.09, "RPBE": 0.99, "BEEF-vdW": 1.01, "r²SCAN+rVV10": 1.11}], "agreement": {"margin": 0.05, "all methods": {"on_each_member's_sign": {"agree": 3, "disagree": 0}, "on_each_pair's_order": {"agree": 3, "disagree": 0}}, "RPBE against rev-vdW-DF2": {"on_each_member's_sign": {"agree": 3, "disagree": 0}, "on_each_pair's_order": {"agree": 3, "disagree": 0}, "mean_difference": -0.0767, "mean_absolute_difference_as_percent_of_the_mean_size": 5.4, "mean_absolute_difference_in_changes_between_members_as_percent_of_their_mean_size": 6.7}, "BEEF-vdW against rev-vdW-DF2": {"on_each_member's_sign": {"agree": 3, "disagree": 0}, "on_each_pair's_order": {"agree": 3, "disagree": 0}, "mean_difference": -0.0667, "mean_absolute_difference_as_percent_of_the_mean_size": 4.7, "mean_absolute_difference_in_changes_between_members_as_percent_of_their_mean_size": 3.3}, "r²SCAN+rVV10 against rev-vdW-DF2": {"on_each_member's_sign": {"agree": 3, "disagree": 0}, "on_each_pair's_order": {"agree": 3, "disagree": 0}, "mean_difference": 0.0533, "mean_absolute_difference_as_percent_of_the_mean_size": 3.8, "mean_absolute_difference_in_changes_between_members_as_percent_of_their_mean_size": 10.0}}}, {"quantity": "the barrier from the shallow state to the deep state, in eV", "methods_and_checks": ["Plane-wave PAW DFT in VASP 6.6.1, with its usual datasets at 450 eV. rev-vdW-DF2 made the structures, from the proposals of the learned potential PET-MAD. RPBE, BEEF-vdW and r²SCAN+rVV10 are single points on those, with all lengths scaled to each one's own lattice. The face is an ideal one, in a small cell with no other defect, and energies are electronic unless they say otherwise. The shallow zone is the first 2 to 3 Å under the face, and the deep one the next as many. The values are for one atom going under, while any others stay on the face. Our check against measurements, mostly quoted ones, had only lone atoms in pure metals, with no halogen and only two on a lattice site. It added the interstitials' zero-point energies. For the deepest H's energy against the enthalpy of solution in the bulk, in 14 cases (H), rev-vdW-DF2 was off by a mean 0.11 eV (24% of their mean size), and by 21% in the changes between them, which met our mark. The first figure is 42% in RPBE, 52% in BEEF-vdW and 23% in r²SCAN+rVV10. For the face's state against the deepest, beside the enthalpy of segregation, in 15 cases (C, S, Si and H), rev-vdW-DF2 was off by a mean 0.29 eV (23% of their mean size), and by 56% in the changes between them, which missed our mark. The first figure is 25% in RPBE, 25% in BEEF-vdW and 30% in r²SCAN+rVV10. Those on a lattice site were off by 0.70 eV (50%) and 0.75 eV (79%), against measurements that we had marked beforehand as weak. For the barriers against measured ones, most of which are of diffusion in the bulk and were set beside the inner hop's, in 15 cases (C, H, N and O), rev-vdW-DF2 was off by a mean 0.24 eV (18% of their mean size), and by 34% in the changes between them, which missed our mark. The first figure is 17% in RPBE, 19% in BEEF-vdW and 19% in r²SCAN+rVV10."], "members": [{"member": "1.7 on each nm²", "rev-vdW-DF2": 0.34, "RPBE": 0.33, "BEEF-vdW": 0.33, "r²SCAN+rVV10": 0.37}, {"member": "15.5 on each nm²", "note": "The top before the shallow state isn't on PET-MAD's lowest route, which gave none in DFT, so it may be too high. Its highest saddle lay under one of the two states. The top before the shallow state is mainly a motion of other atoms than the one that goes in, so its prefactors are rough.", "rev-vdW-DF2": 0.55, "RPBE": 0.53, "BEEF-vdW": 0.52, "r²SCAN+rVV10": 0.56}], "agreement": {"margin": 0.05, "all methods": {"on_each_member's_sign": {"agree": 2, "disagree": 0}, "on_each_pair's_order": {"agree": 1, "disagree": 0}}, "RPBE against rev-vdW-DF2": {"on_each_member's_sign": {"agree": 2, "disagree": 0}, "on_each_pair's_order": {"agree": 1, "disagree": 0}, "mean_difference": -0.015, "mean_absolute_difference_as_percent_of_the_mean_size": 3.4, "mean_absolute_difference_in_changes_between_members_as_percent_of_their_mean_size": 4.8}, "BEEF-vdW against rev-vdW-DF2": {"on_each_member's_sign": {"agree": 2, "disagree": 0}, "on_each_pair's_order": {"agree": 1, "disagree": 0}, "mean_difference": -0.02, "mean_absolute_difference_as_percent_of_the_mean_size": 4.5, "mean_absolute_difference_in_changes_between_members_as_percent_of_their_mean_size": 9.5}, "r²SCAN+rVV10 against rev-vdW-DF2": {"on_each_member's_sign": {"agree": 2, "disagree": 0}, "on_each_pair's_order": {"agree": 1, "disagree": 0}, "mean_difference": 0.02, "mean_absolute_difference_as_percent_of_the_mean_size": 4.5, "mean_absolute_difference_in_changes_between_members_as_percent_of_their_mean_size": 9.5}}}]}